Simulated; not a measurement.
{"formula": "Ni2PdO4", "space_group": "Cmmm", "property": "relaxed structure and formation energy", "method": {"name": "r²SCAN+U (U = 2.4 eV on Ni)", "program": "dft", "known_error": "On oxides and halides with a U in our tests, it missed measured formation enthalpies by 0.03 eV per atom and volumes by 1% on average. Its competing phases and elements may have used any of our builds. Put on one zero, their energies agreed within 0.13 meV per atom in nine of ten, but about one magnetic run in fifty ended in another state."}, "notes": ["A learned potential took the relaxation's first steps, and DFT finished it. No distortion of lower symmetry was looked for, except any that an order of spins or orbitals brings, so the crystal may be unstable against one.", "The hull is built from a list of measured and predicted phases of these elements, in the same method. Most of those were relaxed by a learned potential and then loosely by DFT, which in a few left the potential's cell as it was.", "The energies of the metals with a U, and of O₂, F₂ and Cl₂, each have a shift that is fitted to measured formation enthalpies.", "A label such as O1 counts that element's sites, in the structure's order.", "The formation energy is relative to Ni's fitted energy, fcc Pd (ferromagnetic in r²SCAN, unlike the real metal; the moments lower that metal by about 10 meV per Pd atom) and O₂'s fitted energy.", "Our list of phases has no other structure of this formula, so none was compared.", "In our tests on oxides of divalent Mn or Ni, the gap in r²SCAN with a U was mostly too narrow, by up to 1.8 eV.", "r²SCAN+U can choose the wrong magnetic order, or give one to a crystal that really has none."], "values": {"formation_energy_eV_per_atom": -0.954, "energy_above_hull_meV_per_atom": 13, "band_gap_eV": 1.86, "gap_is_direct": false, "least_direct_gap_eV": 2.11, "density_g_per_cm3": 6.4, "volume_Å3_per_atom": 10.66, "magnetic_order": "antiferromagnetic", "kind_of_order_is_decided_in_this_method": true, "net_moment_μB_per_formula_unit": 0.0, "dimensions_of_bonding": 3, "is_polar": false, "nearest_neighbours_Å": {"Pd–O": 1.99, "Ni–O": 2.1}, "neighbours": {"Ni": "6 O (4 at 2.10 and 2 at 2.12 Å) [NiO₆ octahedron, angles 84 to 96°]", "Pd": "6 O (2 at 1.99 and 4 at 2.00 Å) [PdO₆ octahedron, angles 83 to 97°]", "O1": "2 Pd at 2.00 Å and 2 Ni at 2.12 Å", "O2": "1 Pd at 1.99 Å and 4 Ni at 2.10 Å"}, "shortest_distances_of_other_pairs_Å": {"Ni–Ni": 2.94, "Ni–Pd": 2.98, "Pd–Pd": 3.0}, "lowest_mixture_of_other_formulas": [{"formula": "NiPdO3", "space_group": "R-3", "share_of_atoms": 0.714, "formation_energy_eV_per_atom": -0.86, "structure_is_by_analogy": true}, {"formula": "NiO", "space_group": "Fm-3m", "share_of_atoms": 0.286, "formation_energy_eV_per_atom": -1.234, "structure_is_from": "the Materials Project"}], "energy_above_that_mixture_meV_per_atom": 13}, "structure": {"cell": {"a": 5.885, "b": 8.462, "c": 2.998}, "sites": [["Ni", "4e", 0.25, 0.25, 0], ["Pd", "2c", 0.5, 0, 0.5], ["O", "4g", 0.2756, 0, 0], ["O", "4j", 0, 0.2643, 0.5]], "relaxed_in": "r²SCAN+U (U = 2.4 eV on Ni)", "before_relaxation": {"source": "a calculated one from the Alexandria database", "space_group": "Cmmm", "cell": {"a": 5.97, "b": 8.578, "c": 3.035}, "sites": [["Ni", "4e", 0.25, 0.25, 0], ["Pd", "2c", 0.5, 0, 0.5], ["O", "4g", 0.2755, 0, 0], ["O", "4j", 0, 0.264, 0.5]]}}, "notes_on_the_results": {"notes": ["Through its 6 O, Ni shares edges with 4 Ni and 4 Pd, and corners with 6 Ni (Ni–O–Ni 172 to 173°). Through its 6 O, Pd shares edges with 8 Ni and 2 Pd.", "The relaxed crystal is itself among the listed phases, one from Alexandria.", "Occupations of the d shells' natural orbitals, out of 1 for each spin, with U = 2.4 eV on Ni: Ni, majority 1.00 × 3, 0.99 × 2 and minority 1.00 × 3, 0.15, 0.14.", "The band gap is indirect, from the zone-boundary point k = (0.5, 0.5, 0) to the zone-boundary point k = (0, 1, 0). The least direct gap lies at the zone-boundary point k = (0, 1, 0). Here k is in the reciprocal axes of the conventional cell."]}, "run_times": {"relaxation_and_ground_state": ["The learned potential PET-OMat, first guess at the structure, which DFT may not use (7 atoms): 11 s on 4 vCPUs (AMD EPYC).", "r²SCAN+U single point, 15 runs: from 4 s (7 atoms, 120 k-points, light settings) to 22 s (7 atoms, 540 k-points, spin-polarised) on 4 vCPUs (AMD EPYC), summing to 2.5 min.", "r²SCAN+U relaxation, 2 runs (7 atoms, 120 k-points, spin-polarised, 6 steps): 7 to 17 s each on 4 vCPUs (AMD EPYC).", "r²SCAN+U single point with band energies (7 atoms, 540 k-points, bands at 230 k-points, spin-polarised): 12 s on 16 vCPUs (AMD EPYC).", "r²SCAN+U single point with band energies (7 atoms, 540 k-points, bands at 15 k-points, spin-polarised): 19 s on 4 vCPUs (AMD EPYC).", "Together these used 17 vCPU-minutes."]}}